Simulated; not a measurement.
{"formula": "K2MgRuH6", "space_group": "P-3m1", "property": "spin–orbit splittings at the band edges", "method": {"name": "r²SCAN with spin–orbit coupling", "program": "dft", "known_error": "In our tests on 11 semiconductors with no atom heavier than tellurium, r²SCAN's split-off energies were typically 5% under the measured ones (in Carrier and Wei, arXiv:cond-mat/0403409), while its gaps are usually too narrow, and its spin splittings have had only one test against measurement (Sakano et al., arXiv:1205.3005)."}, "notes": ["The bands, and so the gap, were made self-consistent with spin–orbit coupling, with no atom moved.", "The crystal has an inversion, which with time reversal keeps every level twofold, so no band's spins are split.", "Coordinates of k are in the reciprocal axes of the conventional cell.", "The remaining notes are on the crystal's structure and ground state.", "The gap in r²SCAN is typically 20 to 30% too narrow, by our tests."], "structure": {"cell": {"a": 5.884, "c": 4.953}, "sites": [["K", "2d", "1/3", "2/3", 0.3151], ["Mg", "1a", 0, 0, 0], ["Ru", "1b", 0, 0, 0.5], ["H", "6i", 0.1385, 0.8615, 0.7014]], "relaxed_in": "r²SCAN", "starting_structure": "a calculated one from the Alexandria database"}, "values": {"r²SCAN_gap_without_the_coupling_eV": 2.55, "r²SCAN_gap_with_the_coupling_eV": 2.5, "valence_top_at": "near k = (0, 0, 0.17)", "conduction_bottom_at": "near k = (0.49, 0.01, 0.5)", "valence_spin_splitting_meV": 0, "valence_spin_splitting_coefficient_α_eV_Å": 0, "conduction_spin_splitting_meV": 0, "conduction_spin_splitting_coefficient_α_eV_Å": 0}, "ground_state": {"method": "r²SCAN", "program": "dft", "energy_above_hull_meV_per_atom": 0, "magnetic_order": "none"}, "notes_on_the_results": {"notes": ["Without the coupling, neither edge is a threefold level that lies clear of the other bands, so no split-off energy is given."]}, "run_times": {"this_property": ["r²SCAN+SOC single point with band energies (10 atoms, 80 k-points, with a search for the band edges over many further k-points): 10 s on 16 vCPUs (AMD EPYC)."]}}